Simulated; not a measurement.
{"step": "H in the O vacancy + H on a nearby anion → the vacancy + H₂, in a cell of charge +2", "site": "a vacancy of O", "place": "2.4 Å into the amorphous In₃GaZn₂O₈ from interface 2, amorphous In₃GaZn₂O₈ over amorphous Al₂O₃", "stack": "amorphous Al₂O₃ on amorphous In₃GaZn₂O₈", "series": ["the reactions of one O vacancy (at O76, a vacancy of O) in a stack of amorphous Al₂O₃ on amorphous In₃GaZn₂O₈, by the reagent", "the step H in the O vacancy + H on a nearby anion → the vacancy + H₂, in a cell of charge +2, at the O vacancy of amorphous In₃GaZn₂O₈ in a stack of amorphous Al₂O₃ on amorphous In₃GaZn₂O₈, by its depth at interface 2, amorphous In₃GaZn₂O₈ over amorphous Al₂O₃", "H in the O vacancy + H on a nearby anion → the vacancy + H₂, in a cell of charge +2, at the vacancy that O76 leaves in a stack of amorphous Al₂O₃ on amorphous InGa₃Zn₂O₈, and in stacks made from the same glass, by the channel's share of In among In and Ga"], "model": "The clean cell has 270 atoms and is 11.0 × 11.0 Å in the plane. It repeats 15 Å of amorphous In₃GaZn₂O₈ and 12 Å of amorphous Al₂O₃, with no vacuum. The periodic stack has 15 Å of amorphous In₃GaZn₂O₈ and 12 Å of amorphous Al₂O₃, with two abrupt interfaces and no hydrogen. Both glasses were melted and quenched together, with walls to keep their cations from mixing, on the learned potential NEP89, and then annealed on the learned potential PET-MAD, while a restraint kept the layers from polarising along the normal. This one was chosen from 8 that r²SCAN relaxed, by their energies, gaps, built-in fields and odd coordinations. It was quenched as InGaZnO₄, and In then replaced half of the Ga, evenly in depth and on the sites with more neighbours. r²SCAN aged it by keeping whichever of 882 local disturbances lowered it, and relaxed its atoms and its period at a fixed area. The glass rearranged on that replacement, with atoms moving by up to 2.1 Å, so a site may have other neighbours than in the InGaZnO₄ stack. It is one model of many possible local structures.", "method": "Plane-wave PAW DFT in our DFT code, with waves that fade out about a cutoff of 510 eV and end at 561, the one k-point (¼, ¼, ¼) and 0.01 eV of Gaussian smearing. A model of springs sketched routes for this step, with its possible partners and the sides from which they meet. A learned potential followed those, and proposed 4 routes. The meta-GGA r²SCAN took a single point at each one's top, and relaxed the ends of the lowest 3, with all atoms free in a fixed lattice. It ran a climbing-image nudged elastic band of five inner images on 2 of them, and the one with about the lowest top is given, with a preference for the named bonds and for low ends. The screened hybrid HSE06 then relaxed that route's ends and band again. The values in the double range-separated hybrid HISS are single points on HSE06's structures. A charge's periodic images are removed by this study's own solution of Komsa and Pasquarello's model for layered dielectrics. A band edge is the bulk's in the same functional, lined up by the potential in its layer. Every functional's start, top and end were solved with a search for lower electronic states. This is one step at one site of one model, and another mechanism can be lower. The energies have no vibrations, tunnelling or temperature.", "known_errors": "Against 10 measured activation energies of H₂'s reaction with dangling bonds and of the H's loss, with zero-point terms, HSE06 was 0.35 eV off on average (16% of their size). That missed our marks, but beat predicting no change between like cases. The others' mean misses were: HISS 0.36 eV (17%), r²SCAN 0.39 eV (18%). At the Si and Ge of a channel, its barriers counted from H₂ in the gas were on average 0.33 eV too low (21%), and its energies to free an H atom 0.48 eV too high (18%). Some of the measured barriers count from H₂ dissolved in the oxide, which could move that first error by 0.1 eV (6%) either way. Those are all in Si, SiGe, SiC or SiO₂, and no other material's, passivant's or step's energy was checked. In 162 cases drawn at random, a wider search from another seed found a top over 0.1 eV lower in r²SCAN for 11, by up to 1.05 eV (65% of its barrier). In 124 cases, VASP's r²SCAN barrier on the same structures differed by 0.01 eV on average (0.9%).", "notes": ["The two paths differ in whether Al165–O222 changes, so some of the functionals' spread may come from that."], "conventions": "The reaction energy is the end's less the start's. Each is this route's own local minimum, with the reactants or the products side by side, and their lowest form can lie well under it. Atoms keep their numbers in the clean stack, but for added ones and the site's own H, which follow those, and z runs across the layers. Each near atom is given in one periodic image, so a bond may cross the cell's edge. An IAO charge is an atom's charge in our DFT code's intrinsic atomic orbitals. This thin cell's gap is wider than the bulk's, so it can hold a carrier on atoms that it would leave in a thick layer.", "bonds_in_HSE06": {"broken": ["Ga20–H271", "In28–H271", "O93–H272", "Al165–O222"], "formed": ["H271–H272"]}, "barrier_eV": {"HSE06": 1.12, "HISS": 1.28, "r²SCAN": 0.98}, "reverse_barrier_eV": {"HSE06": 0.38, "HISS": 0.48, "r²SCAN": 0.4}, "reaction_energy_eV": {"HSE06": 0.74, "HISS": 0.8}, "agreement_of_the_functionals": {"spread_of_the_barrier": "0.30 eV, or 27% of HSE06's barrier", "all_give_the_reaction_energy_one_sign": true}, "paths": {"HSE06": {"distance_along_it_angstrom": [0.0, 0.22, 0.97, 1.51, 1.96, 2.78, 3.65], "uncorrected_energy_eV": [0.0, 0.0, 0.25, 0.59, 1.16, 0.88, 0.81], "lengths_angstrom": {"Ga20–H271": [1.89, 1.9, 2.41, 2.82, 2.93, 2.99, 3.17], "In26–H271": [2.79, 2.8, 3.02, 3.17, 3.14, 3.5, 3.75], "In28–H271": [1.83, 1.83, 1.77, 1.8, 2.02, 2.43, 2.63], "Zn48–H271": [2.92, 2.93, 2.86, 2.85, 2.72, 2.7, 2.75], "O93–H272": [0.96, 0.96, 0.97, 1.01, 1.42, 2.11, 2.28], "Al165–O222": [2.15, 2.13, 2.09, 2.12, 2.14, 2.26, 2.75], "H271–H272": [2.36, 2.32, 1.73, 1.33, 0.88, 0.75, 0.75]}}, "r²SCAN": {"distance_along_it_angstrom": [0.0, 0.6, 1.32, 1.96, 2.49, 3.06, 3.66], "uncorrected_energy_eV": [0.0, 0.08, 0.42, 1.02, 0.83, 0.7, 0.66], "lengths_angstrom": {"Ga20–H271": [1.83, 2.03, 2.64, 2.93, 2.95, 3.07, 3.15], "In26–H271": [2.81, 2.84, 3.09, 3.11, 3.32, 3.59, 3.72], "In28–H271": [1.86, 1.82, 1.79, 2.03, 2.29, 2.5, 2.64], "Zn48–H271": [2.95, 2.92, 2.86, 2.74, 2.7, 2.73, 2.74], "O93–H272": [0.97, 0.97, 0.99, 1.41, 1.89, 2.15, 2.29], "H271–H272": [2.4, 2.09, 1.52, 0.88, 0.76, 0.75, 0.75]}}}, "hydrogen's_vibrations_in_r²SCAN": {"moving_atoms_with_all_others_held": ["H271", "H272"], "harmonic_modes_per_cm": {"start": [671, 698, 817, 903, 1504, 3603], "top": ["365i", 357, 936, 1195, 1276, 2284], "end": [254, 356, 513, 583, 630, 4273]}, "zero_point_energy_to_add_eV": {"barrier": {"H": -0.133, "D": -0.094}, "reverse_barrier": {"H": -0.035, "D": -0.025}, "reaction_energy": {"H": -0.098, "D": -0.069}}}, "rates": {"about": "Estimates as (kT/h) exp(−barrier/kT), with any zero-point term above, and with no entropy or tunnelling. They are for atoms that already lie as at that end, so the supply of a reactant isn't in them. A barrier under 0.15 eV has none, nor has a path with no top between its ends, or an end that is held or that lies over a dip. The isotope ratio is from the harmonic partition functions of the modes above. An error of 0.1 eV is a factor of 18 at 125 °C, and of 6 at 400 °C.", "forward at 125 °C": {"log10_per_second": {"HSE06": 0.4, "HISS": -1.6, "r²SCAN": 2.2}, "spread_in_decades": 3.8, "rate_over_that_with_D_for_every_moving_H": 3.3}, "forward at 400 °C": {"log10_per_second": {"HSE06": 5.8, "HISS": 4.6, "r²SCAN": 6.8}, "spread_in_decades": 2.2, "rate_over_that_with_D_for_every_moving_H": 2.2}, "reverse at 125 °C": {"log10_per_second": {"HSE06": 8.6, "HISS": 7.3, "r²SCAN": 8.3}, "spread_in_decades": 1.3, "rate_over_that_with_D_for_every_moving_H": 2.2}, "reverse at 400 °C": {"log10_per_second": {"HSE06": 10.6, "HISS": 9.8, "r²SCAN": 10.4}, "spread_in_decades": 0.8, "rate_over_that_with_D_for_every_moving_H": 2.0}}, "electrons_in_HSE06": {"gap of amorphous In₃GaZn₂O₈, eV": 2.26, "start": {"iao_charges": {"H271": -0.22, "H272": 0.39, "Ga20": 0.96, "Zn48": 1.52, "In28": 1.12, "In26": 1.24, "O93": -0.83}}, "top": {"iao_charges": {"H271": -0.15, "H272": 0.2, "Ga20": 1.02, "Zn48": 1.51, "In28": 1.19, "In26": 1.22, "O93": -0.91}}, "end": {"iao_charges": {"H271": 0.03, "H272": 0.02, "Ga20": 1.02, "Zn48": 1.51, "In28": 1.23, "In26": 1.22, "O93": -0.98}}}, "ends_in_HSE06": {"start": [{"atom": "H271", "bonds_angstrom": {"In28": 1.828, "Ga20": 1.885}, "bond_angles_degrees": [137.8]}, {"atom": "H272", "bonds_angstrom": {"O93": 0.964}}, {"atom": "Ga20", "bonds_angstrom": {"O67": 1.847, "H271": 1.885, "O87": 1.888, "O265": 1.896, "O63": 1.972}}, {"atom": "Zn48", "bonds_angstrom": {"O247": 1.963, "O121": 1.968, "O67": 2.008, "O93": 2.089}, "bond_angles_degrees": [98.0, 98.9, 99.7, 104.1, 120.0, 138.4]}, {"atom": "In28", "bonds_angstrom": {"H271": 1.828, "O114": 2.046, "O77": 2.157, "O214": 2.185, "O94": 2.226}}, {"atom": "In26", "bonds_angstrom": {"O80": 2.069, "O69": 2.104, "O93": 2.152, "O198": 2.201, "O87": 2.203}}, {"atom": "O93", "bonds_angstrom": {"H272": 0.964, "Zn48": 2.089, "In26": 2.152, "In9": 2.45}, "bond_angles_degrees": [102.2, 103.0, 103.1, 110.2, 111.2, 126.4]}], "end": [{"atom": "H271", "bonds_angstrom": {"H272": 0.751}}, {"atom": "H272", "bonds_angstrom": {"H271": 0.751}}, {"atom": "Ga20", "bonds_angstrom": {"O67": 1.8, "O265": 1.848, "O87": 1.861, "O63": 1.943}, "bond_angles_degrees": [90.4, 97.3, 107.5, 108.1, 111.8, 137.9]}, {"atom": "Zn48", "bonds_angstrom": {"O93": 1.943, "O67": 2.004, "O121": 2.011, "O247": 2.033}, "bond_angles_degrees": [95.0, 97.9, 105.6, 106.3, 123.2, 130.6]}, {"atom": "In28", "bonds_angstrom": {"O114": 2.034, "O77": 2.072, "O214": 2.077, "O94": 2.157}, "bond_angles_degrees": [75.2, 90.4, 100.9, 109.2, 139.1, 154.5]}, {"atom": "In26", "bonds_angstrom": {"O93": 2.06, "O69": 2.099, "O80": 2.108, "O87": 2.253, "O198": 2.254}}, {"atom": "O93", "bonds_angstrom": {"Zn48": 1.943, "In26": 2.06, "In9": 2.153}, "bond_angles_degrees": [107.7, 110.0, 130.6]}]}, "near_atoms_in_HSE06_angstrom": {"start": {"H272": [0.03, -0.66], "H271": [0.77, 1.08, 0.84], "O93": [0.38, -1.39, -0.06], "Zn48": [-0.44, -1.37, 1.87], "O214": [1.33, 0.9, -1.86], "In26": [2.49, -0.95, -0.01], "In28": [0.57, 2.38, -0.44], "O67": [-0.32, 0.29, 2.99], "O121": [-2.34, -1.24, 1.39], "O194": [-1.33, 0.37, -2.87], "Ga20": [1.36, 0.96, 2.62], "Al181": [-2.34, 1.42, -1.86], "O114": [-1.28, 2.66, -1.26], "O87": [2.64, -0.34, 2.1], "O135": [-3.25, 0.49, -0.71], "Al177": [0.37, 0.6, -3.31], "In9": [-0.67, -3.35, -1.08], "O80": [3.45, 0.86, -0.3], "O89": [-2.04, -1.93, -1.82], "O77": [0.0, 3.77, 1.11], "O247": [0.74, -2.55, 2.9], "In34": [-2.47, 0.07, 3.19], "Al148": [3.11, 1.52, -2.04], "O63": [2.39, 2.59, 2.22], "O69": [3.21, -2.0, -1.68], "O222": [0.92, -0.88, -3.96], "O94": [2.48, 3.2, -1.25], "O128": [0.41, -4.22, 0.36], "O198": [3.26, -2.84, 0.81], "Zn49": [3.46, 2.86, 0.52], "Zn45": [0.06, -4.27, 2.22], "Zn46": [-1.99, 4.31, -0.61], "O243": [-1.86, -1.86, 4.26], "O265": [1.89, 1.21, 4.43], "Al165": [-0.04, -2.7, -4.59], "O99": [0.93, 4.38, -3.1], "Zn52": [3.27, 2.66, 4.04]}, "top, those over 0.1 Å from the start": {"H272": [0.0, 0.0, 0.0], "H271": [-0.15, 0.81, 0.3], "Zn48": [-0.44, -1.45, 1.79], "O214": [1.32, 0.98, -1.93], "In26": [2.39, -1.0, -0.04], "In28": [0.52, 2.47, -0.66], "O67": [-0.3, 0.26, 2.83], "Ga20": [1.4, 0.87, 2.78], "O114": [-1.37, 2.73, -1.36], "In9": [-0.59, -3.21, -1.07], "O89": [-2.15, -2.04, -1.93], "O77": [0.03, 3.6, 1.05], "O63": [2.34, 2.47, 2.2], "O128": [0.37, -4.33, 0.32], "O265": [1.88, 1.2, 4.53]}, "end, those over 0.1 Å from the start": {"H272": [-0.42, 0.56, -0.04], "H271": [-0.76, 1.04, 0.43], "O93": [0.39, -1.57, -0.12], "Zn48": [-0.4, -1.4, 1.65], "O214": [1.29, 1.16, -1.8], "In26": [2.36, -0.97, -0.07], "In28": [0.55, 2.89, -0.91], "O67": [-0.29, 0.28, 2.74], "Ga20": [1.4, 0.9, 2.76], "O114": [-1.42, 2.76, -1.4], "O135": [-3.27, 0.37, -0.79], "In9": [-0.54, -3.25, -1.09], "O89": [-2.17, -2.12, -1.97], "O77": [0.06, 3.59, 0.97], "O222": [1.26, -0.77, -3.69], "O94": [2.63, 3.31, -1.3], "O128": [0.34, -4.49, 0.29], "Zn46": [-2.14, 4.35, -0.61], "Al165": [-0.15, -2.92, -4.69], "O99": [0.89, 4.34, -2.96]}}, "other_routes_in_r²SCAN": ["Its top lies 0.04 eV over the given one's."], "run_times": ["r²SCAN relaxation in our DFT code (270 atoms): 64 s on 16 vCPUs (AMD EPYC).", "r²SCAN single point with a search for lower states in our DFT code, 4 runs (270 to 271 atoms): 129 to 350 s each on 16 vCPUs (AMD EPYC, Intel Xeon).", "sketches of the reaction's routes from a model of springs: 4 s on 2 vCPUs (AMD EPYC).", "searches for saddles and their ends with a learned potential, and not DFT (271 atoms): 47 s on one shared H100.", "r²SCAN single point in our DFT code, 4 runs (271 atoms): 44 to 96 s each on 16 vCPUs (AMD EPYC, Intel Xeon).", "r²SCAN relaxation of a reaction's end in our DFT code, 6 runs (271 atoms): 130 to 346 s each on 16 vCPUs (AMD EPYC, Intel Xeon).", "r²SCAN elastic band in our DFT code, 2 runs (271 atoms): 813 to 1,919 s each on 16 vCPUs (AMD EPYC, Intel Xeon).", "HSE06 relaxation in our DFT code (270 atoms): 32 s on one H200.", "HSE06 single point with a search for lower states in our DFT code (270 atoms): 598 s on 32 vCPUs (AMD EPYC).", "HSE06 relaxation of a reaction's end in our DFT code, 2 runs (271 atoms): 15 to 21 s each on one H200.", "HSE06 elastic band in our DFT code (271 atoms): 111 s on one H200.", "HSE06 single point with a search for lower states in our DFT code, 3 runs (271 atoms): 36 to 49 s each on one H200.", "HISS single point with a search for lower states in our DFT code, 3 runs (271 atoms): 52 to 78 s each on one H200.", "HISS single point with a search for lower states in our DFT code (270 atoms): 909 s on 32 vCPUs (Intel Xeon).", "r²SCAN displacements of hydrogen in our DFT code, 3 runs (271 atoms): 550 to 611 s each on 16 vCPUs (Intel Xeon)."]}